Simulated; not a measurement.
{"formula": "FrK2As", "space_group": "Fm-3m", "property": "spin–orbit splittings at the band edges", "method": {"name": "r²SCAN with spin–orbit coupling", "program": "dft", "known_error": "In our tests on 11 semiconductors with no atom heavier than tellurium, r²SCAN's split-off energies were typically 5% under the measured ones (in Carrier and Wei, arXiv:cond-mat/0403409), while its gaps are usually too narrow, and its spin splittings have had only one test against measurement (Sakano et al., arXiv:1205.3005)."}, "notes": ["The bands, and so the gap, were made self-consistent with spin–orbit coupling, with no atom moved.", "The crystal has an inversion, which with time reversal keeps every level twofold, so no band's spins are split.", "The remaining notes are on the crystal's structure and ground state.", "Nearly all the compounds of Fr from which the hull is built are copies of like elements' compounds, so a missing competing phase is likelier than usual.", "The gap in r²SCAN+rVV10 is typically 20 to 30% too narrow, by our tests."], "values": {"r²SCAN_gap_without_the_coupling_eV": 1.23, "r²SCAN_gap_with_the_coupling_eV": 1.14, "valence_top_at": "X", "conduction_bottom_at": "Γ", "valence_spin_splitting_meV": 0, "valence_spin_splitting_coefficient_α_eV_Å": 0, "conduction_spin_splitting_meV": 0, "conduction_spin_splitting_coefficient_α_eV_Å": 0}, "structure": {"cell": {"a": 8.287}, "sites": [["Fr", "4a", 0, 0, 0], ["K", "8c", 0.25, 0.25, 0.25], ["As", "4b", 0.5, 0.5, 0.5]], "relaxed_in": "r²SCAN+rVV10", "starting_structure": "a guess, made by putting other elements into another crystal's structure, with its cell estimated from like compounds, by learned potentials and a fit to DFT's volumes"}, "ground_state": {"method": "r²SCAN+rVV10", "program": "dft", "energy_above_hull_meV_per_atom": 6, "magnetic_order": "none"}, "notes_on_the_results": {"notes": ["Without the coupling, neither edge is a threefold level that lies clear of the other bands, so no split-off energy is given."]}, "run_times": {"this_property": ["r²SCAN single point, 2 runs (4 atoms): 3 s (4×4×4 k-mesh) and 10 s (7×7×7 k-mesh) on 4 vCPUs (Intel Xeon).", "r²SCAN single point with band energies, 2 runs (4 atoms, 4×4×4 k-mesh): 6 s (bands at 33 k-points) and 8 s (bands at 12 k-points) on 4 vCPUs (Intel Xeon).", "r²SCAN+SOC single point with band energies (4 atoms, 4×4×4 k-mesh, with a search for the band edges over many further k-points): 21 s on 16 vCPUs (Intel Xeon).", "Together these used 7.4 vCPU-minutes."]}}